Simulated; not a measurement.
{"formula": "B3N3H12", "space_group": "Pbcm", "property": "band gap", "method": {"name": "HSE06, without phonons or spin–orbit coupling, but for the values that name the coupling", "program": "dft", "known_error": "In our tests on crystals of molecules or rare-gas atoms, HSE06's gap was 2 to 4.6 eV narrower than our G₀W₀'s and 3.8 narrower than one measured band gap, though 0.3 above one edge of absorption."}, "values": {"band_gap_eV": 7.3, "gap_type": "direct", "valence_top_at": "Γ", "conduction_bottom_at": "Γ", "least_direct_gap_eV": 7.3, "band_gap_with_spin_orbit_eV": 7.3}, "structure": {"cell": {"a": 4.283, "b": 12, "c": 10.979}, "sites": [["N", "4d", 0.2443, 0.1322, 0.25], ["N", "8e", 0.245, 0.5506, 0.6346], ["H", "4d", 0.007, 0.1407, 0.25], ["H", "4d", 0.243, 0.7898, 0.25], ["H", "4d", 0.3261, 0.2121, 0.25], ["H", "4d", 0.3595, 0.3794, 0.25], ["H", "8e", 0.0076, 0.5548, 0.627], ["H", "8e", 0.2443, 0.1215, 0.0409], ["H", "8e", 0.3259, 0.5899, 0.5585], ["H", "8e", 0.36, 0.576, 0.1268], ["B", "4d", 0.3559, 0.8828, 0.25], ["B", "8e", 0.3556, 0.0745, 0.1293]], "relaxed_in": "r²SCAN+rVV10", "starting_structure": "a measured one from the Crystallography Open Database"}, "ground_state": {"method": "r²SCAN+rVV10", "program": "dft", "energy_above_hull_meV_per_atom": 53, "band_gap_eV": 6.25, "magnetic_order": "none"}, "notes_on_the_results": {"notes": ["Spin–orbit coupling doesn't change the gap in r²SCAN on this structure, and so is taken not to change HSE06's.", "The remaining notes are on the crystal's structure and ground state.", "Its volume ends 6% smaller than in the measured structure from which it began. The calculation leaves out thermal and zero-point expansion."]}, "run_times": {"this_property": ["HSE06 single point with band energies (72 atoms, 12 k-points, bands at 4 k-points): 21 s on 32 vCPUs (AMD EPYC).", "r²SCAN single point, 2 runs (72 atoms): 8 s (20 k-points) and 14 s (84 k-points) on 16 vCPUs (AMD EPYC).", "r²SCAN single point with band energies, 2 runs (72 atoms, 20 k-points): 9 s (bands at 4 k-points) and 17 s (bands at 42 k-points) on 16 vCPUs (AMD EPYC).", "r²SCAN+SOC single point with band energies (72 atoms, 20 k-points, with a search for the band edges over many further k-points): 22 s on 16 vCPUs (AMD EPYC).", "Together these used 30 vCPU-minutes.", "Of these, the runs added for a study of the band edges with spin–orbit coupling (methods run: r²SCAN, r²SCAN+SOC) used 19 vCPU-minutes.", "A calculation may also rest on runs that weren't added for it."]}}